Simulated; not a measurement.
{"formula": "Sc2Ni2Ga", "space_group": "Cmmm", "property": "electric field gradients and quadrupole couplings", "method": {"name": "r²SCAN", "program": "our DFT code", "known_error": "In our tests on 74 crystals, 83 quadrupole couplings of various elements lay typically 10% from the measured ones, and within 25% four times in five, though small ones can be far off."}, "notes": ["The gradients are for atoms at rest. Vzz is the tensor's principal value of largest size. A coupling is the size of eQVzz/h, for the isotope's tabulated quadrupole moment Q (Stone, IAEA, INDC(NDS)-0833, 2021).", "The gradient at Ni is less sure than the known error says. In our repeats of gradients over 0.3 × 10²¹ V/m² that passed our other checks, our DFT code's and VASP's sizes differed by over a quarter at 17 of 48 sites of Ni and 12 of 44 of Ir, against 4% of all others."], "caution": "Some of these results are doubtful; see the notes after them.", "values": {"sites": {"Sc": {"Vzz_1e21_V_per_m2": -1.15, "asymmetry": 0.39, "isotope": "45Sc", "quadrupole_coupling_size_MHz": 6.14, "highest_NQR_line_MHz": 1.29}, "Ni": {"Vzz_1e21_V_per_m2": -5.78, "asymmetry": 0.89, "isotope": "61Ni", "quadrupole_coupling_size_MHz": 22.7, "highest_NQR_line_MHz": 12.7}, "Ga": {"Vzz_1e21_V_per_m2": -9.83, "asymmetry": 0.28, "Vzz_axis": "along b (towards a neighbouring Ni)", "isotope": "69Ga", "quadrupole_coupling_size_MHz": 40.6, "highest_NQR_line_MHz": 20.6}}}, "structure": {"cell": {"a": 3.678, "b": 13.072, "c": 3.334}, "sites": [["Sc", "4i", 0, 0.1305, 0], ["Ni", "4j", 0, 0.3073, 0.5], ["Ga", "2c", 0.5, 0, 0.5]], "relaxed_in": "r²SCAN", "starting_structure": "a calculated one from the Alexandria database"}, "ground_state": {"method": "r²SCAN", "program": "our DFT code", "energy_above_hull_meV_per_atom": 51, "magnetic_order": "none"}, "notes_on_the_results": {"notes": ["By Löwdin's projections, Ga's p orbital along the axis of Vzz holds 1.02 electrons, and the two across it 0.83 each on average. These counts move charge from anions to cations, so they compare only between sites with like neighbours, and to about 0.03 electron. In our tests an imbalance of under 0.2 electron followed the gradient poorly.", "At Sc and Ni, a coarser mesh of k-points may change the gradient by up to a quarter, or by 0.04 × 10²¹ V/m² where it is small.", "Where the asymmetry is near 1, Vzz's sign and axis say little.", "The remaining notes are on the crystal's structure and ground state.", "The crystal lies 51 meV per atom above another structure of this formula, one built by analogy with a form of Y₂Ni₂Ga, in space group Immm."]}, "run_times": {"this_property": ["Our DFT code, r²SCAN single point with electric field gradients (5 atoms, 4,992 k-points): 22 s on 16 vCPUs (Intel Xeon).", "Our DFT code, r²SCAN single point with electric field gradients (5 atoms, 2,400 k-points): 50 s on 4 vCPUs (Intel Xeon).", "Our DFT code, r²SCAN single point (5 atoms, 1,188 k-points): 26 s on 4 vCPUs (Intel Xeon).", "Together these used 11 vCPU-minutes."]}}